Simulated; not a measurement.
{"property": "binding of a point defect to a dislocation", "host": "GaN", "host_structure": "wurtzite", "dislocation": "threading edge (a-type) dislocation", "burgers_vector": "1/3⟨11-20⟩, 3.18 Å long", "line": "[0001]", "glide_plane": "{1-100}", "form": "8 ring (rings as seen along the line), which in r²SCAN lies 0.12 eV/Å above the lowest form found", "defect": "interstitial Cu", "series": ["Interstitials at the threading edge (a-type) dislocation (8 ring) in GaN, by defect", "Interstitial Cu at the dislocations of GaN, by dislocation"], "definition": "The defect's energy in the perfect crystal less that at its best place found at the core, each over the same cell without it, so that a positive value means attraction. The defect is defined by the atoms added and removed, and may take any shape. The main value has the Fermi level at the middle of each method's own gap, and on each side the charge that HSE06 makes stable there, among those found. The cores' own bands keep their filling.", "cell": "A periodic cell of 680 atoms, 10.4 Å long along the line, has two straight dislocations of opposite sign. Each lies 18 Å from the nearest other, and the cell was strained to cancel its mean stress, except along the line. One dislocation takes the defect.", "method": "Plane-wave PAW DFT in our DFT code, at 0 K, with no vibrations or spin–orbit coupling. Every run has a cutoff of 330 eV (the middle of its fade, and below the program's default for many elements) and Gaussian smearing of 0.01 eV. r²SCAN relaxed the structures, at its own lattice. The values in HSE06 and a dielectric-dependent r²SCAN hybrid (18.4% exact exchange, which is 1/ε∞ in r²SCAN) are single points on those. Each supercell's energy follows our DFT code's search for lower electronic states, magnetic ones included. The reference is a perfect supercell of 672 atoms with the same length along the line. Forces are under 0.02 eV/Å, at the k-point (¼, ¼, ¼). Charged cells have Kumagai and Oba's correction, with r²SCAN's static permittivity (a mean of 9.9), and the two cells are aligned by the potential at the atoms farthest from the cores. A charge counts only where our own test finds its carriers bound to the defect, and not spread through the cell or along a core. A carrier that only a hybrid's own relaxation would trap is missed.", "search": "At the core the learned potential PET-MAD made 96 relaxations, from unlike hollows and other places and from random leaps. At each charge of the main search another learned potential relaxed 76 starts. In 168 more in all, the interstitial had changed places with a near atom. DFT relaxed 14 structures: the lowest of those, and at other charges its own lowest and some with a bond opened. The perfect crystal was searched likewise, with 6 in DFT.", "known_errors": "This kind of calculation missed its small check against measurements. In Si, r²SCAN binds neutral O 44% and neutral B 90% more strongly than measured, and neutral Au 53% more weakly, though measurements average over sites. A weaker check of sites, mostly against images of nitride alloys, passed with 9 of 10: in eight cases in GaN, AlN and diamond (four from one experiment) r²SCAN puts the solute on the observed side of the core, as its size alone would, and in GaN it picks the dislocation that gathers more Al, but not the one that gathers more Mg. Binding energies in other hosts, and the charge levels, are unchecked. In 15 repeats, a cell with 1.8 times the atoms changed r²SCAN's binding by 0.025 eV (3%) on average, and by up to 0.08 eV (20%) for a charged dopant in GaAs. In 5, a longer line changed it by 0.016 eV (1%) on average. In 29 random cases, two searches from different seeds, one twice as wide and neither with exchanges of atoms, gave main values within 0.05 eV in 25. For a vacancy and an interstitial in SiC they differed by 0.6 and 0.7 eV (19 and 66%). In 6 cases the energy at some charge differed by over 0.1 eV, so the other charges and the levels are less sure. On 67 bindings in 14 semiconductors, r²SCAN in VASP differed by 0.024 eV (2%) on average, and at most by 0.18 eV (43%), for Cu in InP. That leaves out five in which VASP ended in another spin state, and those in which it gave no value. In 58 tests of r²SCAN, PBEsol and RPBE on small cells, these settings gave forces within 0.5% of those at 600 eV with the default cores.", "doubts": ["Some of these results are doubtful; see the notes after them."], "charge": {"at_the_core": 1, "in_the_perfect_crystal": 1}, "binding_energy_eV": {"r²SCAN": 4.37, "HSE06": 4.28, "dielectric-dependent r²SCAN hybrid": 4.38}, "agreement": "All find attraction. They span 0.10 eV, or 2% of their mean size.", "by_charge": {"+3": {"r²SCAN at the core": "leaves holes in a band", "r²SCAN in the perfect crystal": "leaves holes in a band"}, "+1": {"r²SCAN at the core": "2 N at 1.79–1.80 Å, 0.0 μB", "r²SCAN in the perfect crystal": "3 N + 6 Ga at 1.99–2.40 Å, 0.0 μB", "binding_eV": {"r²SCAN": 4.37, "HSE06": 4.28}}, "0": {"r²SCAN at the core": "3 N + 2 Ga at 2.02–2.51 Å, 1.0 μB", "r²SCAN in the perfect crystal": "leaves electrons in a band"}, "−1": {"r²SCAN at the core": "2 N + 2 Ga at 1.99–2.45 Å, 0.0 μB", "r²SCAN in the perfect crystal": "leaves electrons in a band"}, "−3": {"r²SCAN at the core": "changes the other dislocation's bonds, probably by passing carriers to it", "r²SCAN in the perfect crystal": "not calculated"}}, "charge_levels": {"about": "Transitions between the charges that count, in eV above the perfect crystal's valence edge, so with no shallow, hydrogen-like ones. HSE06 has only the charges that r²SCAN makes stable in or near its gap, at the core or in the crystal. The core's are given only within the window in which the clean core stays neutral, as judged by the clean array's bands and by opening or forming a bond to trap two carriers, with like trials of one. Here it's narrowed by a deeper trap, which separate runs found by relaxing a guest's charged form without the guest.", "r²SCAN": {"crystal's_gap": 2.37, "in_the_perfect_crystal": "none found", "window": [0.5, 2.03], "at_the_core": {"+1/0": 1.45, "0/−1": 1.49}, "binding_eV_with_the_Fermi_level_at_the_window's_ends": [4.37, 5.5]}, "HSE06": {"crystal's_gap": 3.21, "in_the_perfect_crystal": "none found", "window": [0.65, 2.76], "at_the_core": {"+1/−1": 2.08}, "binding_eV_with_the_Fermi_level_at_the_window's_ends": [4.28, 5.64]}}, "by_place": {"about": "r²SCAN's binding at each unlike place that it relaxed, with the charge +1 there and in the perfect crystal.", "columns": ["x from the core's middle (Å)", "y", "the clean site's volume (% over the crystal's)", "nearest atoms", "binding (eV)"], "rows": [[-0.3, 1.2, 9.7, "2 N at 1.79–1.80 Å", 4.37], [2.9, 1.3, 2.8, "2 N at 1.80 Å", 4.25], [0.4, 1.4, 11.1, "3 N + 1 Ga at 1.98–2.38 Å", 4.25], [0.8, 1.5, 10.5, "3 N + 1 Ga at 2.01–2.36 Å", 4.17]]}, "structures_in_r²SCAN": {"about": "Of the main states. Atoms are given in Å from the guest, with z along the line, and at the core y normal to {1-100}. The crystal's nearest neighbours are 1.95 Å apart. An interstitial's clean site is the six nearest atoms of the clean cell. A Löwdin charge depends on its basis, and suits only a comparison of the two places.", "clean_core": {"period_ang": 5.18, "in_5.18_ang_of_line": {"rings_of_3_4_5_or_7_atoms": {}, "atoms_without_their_four_usual_neighbours": {"Ga bonded to 3 N": 1, "N bonded to 3 Ga": 1}}, "shortest_and_longest_bonds_ang": {"Ga–N": [1.82, 2.22]}, "least_and_greatest_bond_angle_deg": [90, 129]}, "at_the_core": {"ang_from_the_core's_middle": 1.2, "side": "away from the extra half-plane (stretched)", "clean_site's_Voronoi_volume_percent_over_the_crystal's": 9.7, "electron's_potential_energy_at_the_clean_site_over_the_far_atoms'_eV": -0.16, "nearest_atoms": "2 N at 1.79–1.80 Å", "host_atoms_that_moved_over_0.3_bonds": 6, "Lowdin_charge_e": 0.91, "moment_added_to_the_cell_muB": 0.0, "charge_correction_eV": 0.04, "atoms": ["Cu 0.00 0.00 0.00", "N 0.95 1.52 -0.09", "N 0.02 -1.80 -0.12", "Ga -2.46 0.14 0.70", "Ga 0.98 1.51 -1.99", "Ga 2.58 0.53 0.60", "Ga 0.05 -1.91 -1.97", "Ga 1.60 -2.52 0.59", "Ga -1.43 -2.71 0.59", "N -2.77 -1.56 -0.10", "N 2.92 -1.29 -0.06", "Ga 0.39 3.22 0.60", "N -2.22 0.21 2.54", "N -2.20 0.21 -2.64"]}, "in_the_perfect_crystal": {"nearest_atoms": "3 N + 6 Ga at 1.99–2.40 Å", "host_atoms_that_moved_over_0.3_bonds": 0, "Lowdin_charge_e": 0.98, "moment_added_to_the_cell_muB": 0.0, "charge_correction_eV": 0.05, "atoms": ["Cu 0.00 0.00 0.00", "N 0.00 -1.90 0.60", "N 1.64 0.95 0.60", "N -1.64 0.95 0.60", "Ga 1.70 -0.98 1.31", "Ga -1.70 -0.98 1.31", "Ga 0.00 1.97 1.31", "Ga 0.00 -1.92 -1.45", "Ga 1.66 0.96 -1.45", "Ga -1.66 0.96 -1.45", "N 1.60 -0.93 -2.02", "N -1.60 -0.93 -2.02", "N 0.00 1.85 -2.02"]}}, "notes_on_the_results": {"doubts": ["With the guest taken out again, the dislocation relaxed up to 0.41 eV below the clean cell in r²SCAN. In every method such a fall is taken off the binding of each state whose core has changed in that way, which for the main one is 0.09 eV in r²SCAN, 0.27 eV in HSE06 and 0.65 eV in the dielectric-dependent r²SCAN hybrid. A state that is only about halfway there is unsure by the whole fall, and a level includes any difference between its two charges' falls.", "Atoms over two bonds from the defect moved by up to 0.7 Å, so the core has shifted or been rebuilt, and the value holds for one defect in each 10 Å of line."]}, "run_times": ["r²SCAN relaxation of the host alone in the dipole's cell, with a search for lower electronic states, in our DFT code (680 atoms): 1,029 s on 32 vCPUs (AMD EPYC).", "a search of a defect's sites and shapes, with the learned potential PET-MAD, 2 runs (672 to 680 atoms): 267 to 569 s each on 16 vCPUs (AMD EPYC, Intel Xeon).", "r²SCAN relaxation of the defect in the dipole's cell, with a search for lower electronic states, in our DFT code, 14 runs (681 atoms): 57 to 156 s each on one H100.", "relaxations with a learned potential, and not DFT, 13 runs (673 to 681 atoms): 9 to 57 s each on one shared H100.", "r²SCAN relaxation of the host after the guest has left, in the dipole's cell, with a search for lower electronic states, in our DFT code, 6 runs (680 atoms): 40 to 53 s each on one H100.", "HSE06 single point of the defect in the dipole's cell, with a search for lower electronic states, in our DFT code, 3 runs (681 atoms): 99 to 102 s each on one H100.", "HSE06 single point of the host alone in the dipole's cell, with a search for lower electronic states, in our DFT code (680 atoms): 77 s on one H200.", "HSE06 single point of the host after the guest has left, in the dipole's cell, with a search for lower electronic states, in our DFT code, 2 runs (680 atoms): 84 to 85 s each on one H100.", "r²SCAN relaxation of carriers that the clean core traps, in the dipole's cell, with a search for lower electronic states, in our DFT code, 2 runs (680 atoms): 3,060 to 13,334 s each on 32 vCPUs (AMD EPYC).", "r²SCAN relaxation of carriers that the clean core traps, in the dipole's cell, with a search for lower electronic states, in our DFT code, 7 runs (680 atoms): 47 to 89 s each on one H100.", "HSE06 single point of carriers that the clean core traps, in the dipole's cell, with a search for lower electronic states, in our DFT code (680 atoms): 86 s on one H100.", "dielectric-dependent r²SCAN hybrid single point of the defect in the dipole's cell, with a search for lower electronic states, in our DFT code (681 atoms): 128 s on one H100.", "dielectric-dependent r²SCAN hybrid single point of the host alone in the dipole's cell, with a search for lower electronic states, in our DFT code (680 atoms): 110 s on one H100.", "dielectric-dependent r²SCAN hybrid single point of the host after the guest has left, in the dipole's cell, with a search for lower electronic states, in our DFT code (680 atoms): 108 s on one H100.", "r²SCAN relaxation of the host alone in the perfect supercell, with a search for lower electronic states, in our DFT code (672 atoms): 531 s on 32 vCPUs (AMD EPYC).", "r²SCAN relaxation of the defect in the perfect supercell, with a search for lower electronic states, in our DFT code, 6 runs (673 atoms): 50 to 81 s each on one H100.", "HSE06 single point of the defect in the perfect supercell, with a search for lower electronic states, in our DFT code (673 atoms): 89 s on one H100.", "HSE06 single point of the host alone in the perfect supercell, with a search for lower electronic states, in our DFT code (672 atoms): 81 s on one H100.", "dielectric-dependent r²SCAN hybrid single point of the defect in the perfect supercell, with a search for lower electronic states, in our DFT code (673 atoms): 112 s on one H100.", "dielectric-dependent r²SCAN hybrid single point of the host alone in the perfect supercell, with a search for lower electronic states, in our DFT code (672 atoms): 99 s on one H200."]}